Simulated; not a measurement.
{"subject": "A step of wet etching: the Ta–O bond of TaO(OH)₂–OTaO(OH)₂, attacked in water by HF₂⁻, with 1 further water molecule", "context": "The cluster is a free molecule that stands for one site of Ta₂O₅, with no lattice to hold it. A metal starts with at most four neighbours here, fewer than it has in many solids, and so may react far more easily than its film. Its levels include its uptake of water, which is taken to be fast, so they aren't like for like with a nonmetal's. It can take up only the case's own few waters, which it shares with any second metal, so it may still have too few. The etchant is met in buffered and dilute HF. Clusters and etchants are crossed systematically, so this needn't be a workable etch, and one step's rate isn't a film's etch rate.", "cluster_smiles": "[O]=[Ta]([OH])([OH])[O:2][Ta:1](=[O])([OH])[OH]", "etchant_smiles": "[F-:3].F", "numbered_atoms": "1 is the centre, 2 leaves it, and 3 or an atom like it attacks. Protons on N, O, S and halogens are free to move, so the names are of the starting forms.", "total_charge": -1, "method": {"search": "A learned potential (OrbMol-v2), with a correction for the solvent that we fitted to DFT, searched at random for the complexes, intermediates and saddles, with protons passing directly or by way of the other molecules. It kept only paths on which the named etchant breaks the named bond, though a water may bind the centre too, and which leave the cluster's other bonds whole. So an attack by another of the molecules, on another bond or on a capping group may be faster. It also left out structures with a further bridge to a metal, which can be much lower. Most of that search ran on a quicker network that we taught to copy the potential, which then refined the lowest. A second search tried more of the waters on each metal, and other ways of sharing them and their protons, at the minima and saddles of the likelier paths, and a third did so again at those that then seemed to decide the barrier. DFT converged those that seemed clearly lower, and ωB97M-V chose among them. B3LYP-D4 binds each of a metal's ligands about 10 kJ/mol more weakly than ωB97M-V. That, and its liking for H₃O⁺, were then allowed for in choosing those forms, the paths and the side wells. All structures are closed shells, so no path by way of radicals, or of the solid's own electrons and holes, was searched.", "structures_and_vibrations": "B3LYP-D4 in PySCF, in a C-PCM continuum of water with SMD's radii (but at least 2 Å for metals), then converged the lowest candidates, followed each saddle downhill to both its ends by relaxations in short steps, and gave the vibrations, by differences of its forces. Its basis is def2-SVP on H to F, and def2-TZVP on heavier atoms without the main groups' f functions, with diffuse functions on N, chalcogens and halogens. Every structure, vibration and energy here is from DFT or beyond. ", "energies": "Final energies are single points by PySCF, in the def2-TZVPD basis with density fitting, in SMD's continuum of water at 25 °C, with SMD18's radii for Br and I and at least 2 Å for each metal. Elements past Kr have def2's scalar-relativistic core potentials, and there is no other relativity, no spin–orbit coupling and no counterpoise correction. The second continuum is C-PCM, with 1.2 times the van der Waals radii (1.32 Å for H, and at least 2.4 Å for metals) and no surface tensions. The values in a vacuum are on the same structures. There most ions with two or more negative charges don't bind their last electrons, which only the basis holds in. CCSD(T) is a composite estimate of its basis limit in a vacuum, with ωB97M-V's solvation energy added: Hartree–Fock in quadruple zeta, MP2's correlation extrapolated from triple and quadruple zeta (both by PySCF), and Psi4's DLPNO-CCSD(T) less its local MP2 in triple zeta, with its normal cut-offs, but for a tight one on pairs and looser ones on triples. The bases are jun-cc-pV(n+d)Z for H, B to F and Al to Cl, cc-pwCVnZ for the d block, and aug-cc-pwCVnZ less its highest diffuse shell for the heavier p block, with core potentials from Cu on. The d block's outer cores and the heavier p block's d shells are correlated, and other cores are frozen. On 14 small reactions of ours, the local approximation was 0.014 eV (0.6% of their mean size) from canonical CCSD(T) on average, and at most 0.04 eV (3%), and bound every complex a little too weakly.", "charges_and_bond_orders": "Charges, Wiberg's bond orders (both in intrinsic atomic orbitals) and frontier levels are ωB97M-V's in SMD. Atoms are numbered by their lines in that point's own structure, and angles are in degrees.", "free_energies": "A free energy adds to each method's energy the zero-point and thermal terms of a rigid rotor and harmonic oscillator, with Grimme's free-rotor entropy for soft modes, at 1 mol/L. Each state is the lowest arrangement that was found for it, with no symmetry number or entropy of conformers, so values are for one bond. Changes of conformer and of hydrogen bonds, the moves of protons away from an intermediate's centre or within the reactants' and products' complexes, and a metal's uptake of water are all taken to be fast.", "barriers_and_rates": "The barrier is the largest rise in free energy along the path, from the separate reactants, their complex, or any intermediate that is reached before that rise's top. B3LYP-D4, with estimated thermal terms, judges which minima off the path are so reached. But where such a minimum seemed deep enough to raise the barrier, and its way in lay within about 30 kJ/mol of that top, ωB97M-V at 25 °C settles it for all methods. Every method's barrier is along the path that is lowest by ωB97M-V, which needn't be its own lowest. Rates are Eyring's, with no tunnelling or recrossing. The continuum is that of pure water at 25 °C at every temperature, which is a rough stand-in for a hot or concentrated bath, and its own entropy is counted in the energy. Bringing molecules together costs a gas's entropy here, so a barrier from the separate reactants probably grows too fast with temperature, by roughly 15 kJ/mol in 100 K, and these rates give no reliable activation energy."}, "known_errors": "These calculations missed their check against measurements, in every method. On 31 measured rates of molecules in water, ωB97M-V's barriers are 13 kJ/mol (17%) off on average, which is over a hundredfold in rate. It orders 49 of 53 clearly different pairs of molecules' rates rightly, but its differences are about as far off as the measured ones are large. Against 19 etch rates of Si, Ge and their compounds, each taken as one site's barrier, it's 27 kJ/mol (30%) off, and orders only 16 of 21 clear pairs rightly, so it doesn't predict selectivities. Its 22 activation energies are 30 kJ/mol (51%) too low on average. No molecule tested an oxidation, fluoride's attack on Si, or any bond of Si or Ge but Si–O, and nothing tested HfO₂, ZrO₂, a low-k film or any III–V compound but AlN. For metals, ωB97M-V's barriers are 15 kJ/mol (29%) too low on average for eight exchanges on dissolved Al and Ga. Against nine etch rates of metals' oxides they are 44 (54%) too low, and order only 8 of 14 clear pairs rightly. The continuum alone hydrates a small ion too weakly, so with few waters the separate reactants lie too high, by tens of kJ/mol where there are none, and the levels above them are too low. The barrier can still be much higher, with so little water to carry a proton or hydrate the group that leaves. In our own tests, three new searches in place of the one, with an earlier and less thorough way of following them up, moved 102 barriers by 4 kJ/mol (6%) on average, 13 of them by over 10, and by at most 26. Converging and vibrating the structures again in a triple-zeta basis on every atom moved 21 smaller cases' barriers by 1.2 kJ/mol (1.4%) on average, and by at most 4. The forces leave out the grid's response. Adding it, on a finer grid, moved 34 structures' free energies by 0.3 kJ/mol on average (0.4% of a typical barrier), and by at most 3.", "separate_reactants": {"about": "The zero of every level is the cluster alone at 1 mol/L, and the etchant together with its waters at 1 mol/L, each in the continuum. Its metal has taken up no more water there, so the other levels include any that it then binds.", "cluster": {"centre": "Ta6", "centre's_charge": 2.02, "centre's_neighbours": [{"atoms": "Ta6–O5", "group": "O(Ta), which leaves", "length_ang": 1.925, "bond_order": 0.86, "charge": -0.82, "hydrogen_bonds_accepted": 0}, {"atoms": "Ta6–O7", "group": "O", "length_ang": 1.758, "bond_order": 1.72, "charge": -0.82, "hydrogen_bonds_accepted": 0, "angle_from_the_leaving_atom": 108}, {"atoms": "Ta6–O8", "group": "OH", "length_ang": 1.923, "bond_order": 0.92, "charge": -0.82, "hydrogen_bonds_accepted": 0, "angle_from_the_leaving_atom": 110}, {"atoms": "Ta6–O9", "group": "OH", "length_ang": 1.923, "bond_order": 0.91, "charge": -0.82, "hydrogen_bonds_accepted": 0, "angle_from_the_leaving_atom": 110}], "highest_filled_eV": -11.182, "lowest_empty_eV": 0.544}, "etchant_with_its_waters": {"molecules": "HF₂⁻ + H₂O", "highest_filled_eV": -11.22, "imaginary_modes_counted_as_real_per_cm": ["16i"]}}, "mechanism": "binding first: the metal takes a new group, beside its waters or in place of one, and the bond breaks afterwards", "lowest_path_found": [{"point": "the reactants' complex", "molecules": "Ta₂H₆O₈ + HF₂⁻", "free_energy_at_25_C_kJ_per_mol": {"ωB97M-V": -15.9, "PBE0-D3(BJ)": -13.0, "r²SCAN-D4": -23.1, "LC-ωPBE-D3(BJ)": -11.2, "ωB97M-V in C-PCM": -30.1}, "energy_without_thermal_terms_by_ωB97M-V_kJ_per_mol": -81.7, "centre": "Ta6", "centre's_charge": 2.0, "centre's_neighbours": [{"atoms": "Ta6–O5", "group": "O(Ta), which leaves", "length_ang": 1.903, "bond_order": 0.95, "charge": -0.85, "hydrogen_bonds_accepted": 0}, {"atoms": "Ta6–O7", "group": "O", "length_ang": 1.776, "bond_order": 1.6, "charge": -0.84, "hydrogen_bonds_accepted": 1, "angle_from_the_leaving_atom": 104}, {"atoms": "Ta6–O8", "group": "OH", "length_ang": 1.913, "bond_order": 0.95, "charge": -0.84, "hydrogen_bonds_accepted": 0, "angle_from_the_leaving_atom": 109}, {"atoms": "Ta6–O9", "group": "OH", "length_ang": 1.93, "bond_order": 0.91, "charge": -0.82, "hydrogen_bonds_accepted": 0, "angle_from_the_leaving_atom": 112}]}, {"point": "saddle 1", "what": "Between the two ends of its descents, Ta6–F10 forms.", "unstable_mode_per_cm": "72i", "that_mode_mostly_changes": ["Ta6–F10"], "free_energy_at_25_C_kJ_per_mol": {"ωB97M-V": -11.4, "PBE0-D3(BJ)": -6.8, "r²SCAN-D4": -18.5, "LC-ωPBE-D3(BJ)": -7.0, "ωB97M-V in C-PCM": -32.7}, "energy_without_thermal_terms_by_ωB97M-V_kJ_per_mol": -74.3, "centre": "Ta6", "centre's_charge": 1.97, "centre's_neighbours": [{"atoms": "Ta6–O5", "group": "O(Ta), which leaves", "length_ang": 1.897, "bond_order": 0.94, "charge": -0.83, "hydrogen_bonds_accepted": 0}, {"atoms": "Ta6–O7", "group": "O", "length_ang": 1.767, "bond_order": 1.69, "charge": -0.83, "hydrogen_bonds_accepted": 0, "angle_from_the_leaving_atom": 107}, {"atoms": "Ta6–O8", "group": "OH", "length_ang": 1.931, "bond_order": 0.89, "charge": -0.83, "hydrogen_bonds_accepted": 0, "angle_from_the_leaving_atom": 111}, {"atoms": "Ta6–O9", "group": "OH", "length_ang": 1.928, "bond_order": 0.91, "charge": -0.84, "hydrogen_bonds_accepted": 0, "angle_from_the_leaving_atom": 113}, {"atoms": "Ta6–F10", "group": "F", "length_ang": 3.283, "bond_order": 0.03, "charge": -0.62, "hydrogen_bonds_accepted": 2, "angle_from_the_leaving_atom": 72}], "other_imaginary_modes_counted_as_real_per_cm": ["13i"]}, {"point": "intermediate 1", "what": "an intermediate with the bond whole, and a new group other than water on the metal", "molecules": "Ta₂H₇O₈F + F⁻", "free_energy_at_25_C_kJ_per_mol": {"ωB97M-V": -78.6, "PBE0-D3(BJ)": -66.9, "r²SCAN-D4": -85.2, "LC-ωPBE-D3(BJ)": -75.7, "ωB97M-V in C-PCM": -111.9}, "energy_without_thermal_terms_by_ωB97M-V_kJ_per_mol": -146.4, "centre": "Ta6", "centre's_charge": 2.08, "centre's_neighbours": [{"atoms": "Ta6–O5", "group": "O(Ta), which leaves", "length_ang": 1.9, "bond_order": 0.98, "charge": -0.82, "hydrogen_bonds_accepted": 0}, {"atoms": "Ta6–O7", "group": "OH", "length_ang": 1.934, "bond_order": 0.89, "charge": -0.85, "hydrogen_bonds_accepted": 0, "angle_from_the_leaving_atom": 91}, {"atoms": "Ta6–O8", "group": "OH", "length_ang": 1.909, "bond_order": 0.96, "charge": -0.84, "hydrogen_bonds_accepted": 0, "angle_from_the_leaving_atom": 94}, {"atoms": "Ta6–O9", "group": "OH", "length_ang": 1.949, "bond_order": 0.84, "charge": -0.85, "hydrogen_bonds_accepted": 0, "angle_from_the_leaving_atom": 94}, {"atoms": "Ta6–F10", "group": "F", "length_ang": 1.975, "bond_order": 0.62, "charge": -0.58, "hydrogen_bonds_accepted": 0, "angle_from_the_leaving_atom": 177}]}, {"point": "saddle 2", "what": "Between the two ends of its descents, Ta6–F11 forms and H18 moves from F11 to O4.", "unstable_mode_per_cm": "77i", "that_mode_mostly_changes": ["Ta6–F11"], "free_energy_at_25_C_kJ_per_mol": {"ωB97M-V": -59.0, "PBE0-D3(BJ)": -40.0, "r²SCAN-D4": -60.8, "LC-ωPBE-D3(BJ)": -52.3, "ωB97M-V in C-PCM": -95.7}, "energy_without_thermal_terms_by_ωB97M-V_kJ_per_mol": -126.4, "centre": "Ta6", "centre's_charge": 2.06, "centre's_neighbours": [{"atoms": "Ta6–O5", "group": "O(Ta), which leaves", "length_ang": 1.878, "bond_order": 1.08, "charge": -0.81, "hydrogen_bonds_accepted": 0}, {"atoms": "Ta6–O7", "group": "OH", "length_ang": 1.952, "bond_order": 0.84, "charge": -0.86, "hydrogen_bonds_accepted": 0, "angle_from_the_leaving_atom": 92}, {"atoms": "Ta6–O8", "group": "OH", "length_ang": 1.955, "bond_order": 0.83, "charge": -0.85, "hydrogen_bonds_accepted": 0, "angle_from_the_leaving_atom": 93}, {"atoms": "Ta6–O9", "group": "OH", "length_ang": 1.916, "bond_order": 0.94, "charge": -0.8, "hydrogen_bonds_accepted": 0, "angle_from_the_leaving_atom": 100}, {"atoms": "Ta6–F10", "group": "F", "length_ang": 1.985, "bond_order": 0.59, "charge": -0.6, "hydrogen_bonds_accepted": 0, "angle_from_the_leaving_atom": 168}, {"atoms": "Ta6–F11", "group": "FH", "length_ang": 3.072, "bond_order": 0.05, "charge": -0.6, "hydrogen_bonds_accepted": 0, "angle_from_the_leaving_atom": 75}], "other_changing_bonds": [{"atoms": "O4–H18", "length_ang": 1.365, "bond_order": 0.29}, {"atoms": "F11–H18", "length_ang": 1.034, "bond_order": 0.52}]}, {"point": "intermediate 2", "what": "an intermediate with the bond whole, and a new group other than water on the metal", "molecules": "Ta₂H₇O₈F₂⁻", "free_energy_at_25_C_kJ_per_mol": {"ωB97M-V": -130.5, "PBE0-D3(BJ)": -104.0, "r²SCAN-D4": -128.9, "LC-ωPBE-D3(BJ)": -124.1, "ωB97M-V in C-PCM": -174.8}, "energy_without_thermal_terms_by_ωB97M-V_kJ_per_mol": -207.6, "centre": "Ta6", "centre's_charge": 2.05, "centre's_neighbours": [{"atoms": "Ta6–O5", "group": "O(Ta), which leaves", "length_ang": 1.89, "bond_order": 1.02, "charge": -0.83, "hydrogen_bonds_accepted": 0}, {"atoms": "Ta6–O7", "group": "OH", "length_ang": 1.937, "bond_order": 0.89, "charge": -0.81, "hydrogen_bonds_accepted": 0, "angle_from_the_leaving_atom": 102}, {"atoms": "Ta6–O8", "group": "OH₂", "length_ang": 2.24, "bond_order": 0.33, "charge": -0.73, "hydrogen_bonds_accepted": 0, "angle_from_the_leaving_atom": 82}, {"atoms": "Ta6–O9", "group": "OH", "length_ang": 1.943, "bond_order": 0.89, "charge": -0.85, "hydrogen_bonds_accepted": 0, "angle_from_the_leaving_atom": 92}, {"atoms": "Ta6–F10", "group": "F", "length_ang": 1.976, "bond_order": 0.61, "charge": -0.59, "hydrogen_bonds_accepted": 0, "angle_from_the_leaving_atom": 93}, {"atoms": "Ta6–F11", "group": "F", "length_ang": 1.979, "bond_order": 0.6, "charge": -0.59, "hydrogen_bonds_accepted": 0, "angle_from_the_leaving_atom": 161}]}, {"point": "saddle 3", "what": "Between the two ends of its descents, Ta6–O5 breaks.", "unstable_mode_per_cm": "61i", "that_mode_mostly_changes": ["O5–Ta6"], "free_energy_at_25_C_kJ_per_mol": {"ωB97M-V": -69.9, "PBE0-D3(BJ)": -50.9, "r²SCAN-D4": -70.8, "LC-ωPBE-D3(BJ)": -61.1, "ωB97M-V in C-PCM": -97.0}, "energy_without_thermal_terms_by_ωB97M-V_kJ_per_mol": -148.6, "centre": "Ta6", "centre's_charge": 2.0, "centre's_neighbours": [{"atoms": "Ta6–O5", "group": "O(Ta), which leaves", "length_ang": 3.153, "bond_order": 0.04, "charge": -0.81, "hydrogen_bonds_accepted": 1}, {"atoms": "Ta6–O7", "group": "OH", "length_ang": 2.018, "bond_order": 0.66, "charge": -0.85, "hydrogen_bonds_accepted": 1, "angle_from_the_leaving_atom": 81}, {"atoms": "Ta6–O8", "group": "O", "length_ang": 1.76, "bond_order": 1.72, "charge": -0.8, "hydrogen_bonds_accepted": 0, "angle_from_the_leaving_atom": 164}, {"atoms": "Ta6–O9", "group": "OH", "length_ang": 1.951, "bond_order": 0.86, "charge": -0.86, "hydrogen_bonds_accepted": 0, "angle_from_the_leaving_atom": 60}, {"atoms": "Ta6–F10", "group": "F", "length_ang": 1.972, "bond_order": 0.61, "charge": -0.6, "hydrogen_bonds_accepted": 0, "angle_from_the_leaving_atom": 75}, {"atoms": "Ta6–F11", "group": "F", "length_ang": 2.006, "bond_order": 0.54, "charge": -0.59, "hydrogen_bonds_accepted": 1, "angle_from_the_leaving_atom": 90}]}, {"point": "the products' complex", "molecules": "TaH₄O₄F₂⁻ + TaH₃O₄", "free_energy_at_25_C_kJ_per_mol": {"ωB97M-V": -82.5, "PBE0-D3(BJ)": -64.8, "r²SCAN-D4": -84.9, "LC-ωPBE-D3(BJ)": -78.1, "ωB97M-V in C-PCM": -118.2}, "energy_without_thermal_terms_by_ωB97M-V_kJ_per_mol": -145.0, "centre": "Ta6", "centre's_charge": 2.04, "centre's_neighbours": [{"atoms": "Ta6–O5", "group": "O(Ta), which leaves", "length_ang": 4.384, "bond_order": 0, "charge": -0.81, "hydrogen_bonds_accepted": 1}, {"atoms": "Ta6–O7", "group": "OH", "length_ang": 1.898, "bond_order": 1.01, "charge": -0.8, "hydrogen_bonds_accepted": 0}, {"atoms": "Ta6–O8", "group": "OH", "length_ang": 1.962, "bond_order": 0.83, "charge": -0.85, "hydrogen_bonds_accepted": 0}, {"atoms": "Ta6–O9", "group": "OH", "length_ang": 1.983, "bond_order": 0.79, "charge": -0.87, "hydrogen_bonds_accepted": 0}, {"atoms": "Ta6–F10", "group": "F", "length_ang": 1.991, "bond_order": 0.58, "charge": -0.61, "hydrogen_bonds_accepted": 0}, {"atoms": "Ta6–F11", "group": "F", "length_ang": 1.989, "bond_order": 0.57, "charge": -0.61, "hydrogen_bonds_accepted": 0}, {"atoms": "Ta6–O12", "group": "OH", "length_ang": 2.044, "bond_order": 0.63, "charge": -0.84, "hydrogen_bonds_accepted": 1}]}], "barrier": {"at_25_C_kJ_per_mol": {"ωB97M-V": 60.5, "PBE0-D3(BJ)": 53.0, "r²SCAN-D4": 58.1, "LC-ωPBE-D3(BJ)": 63.0, "ωB97M-V in C-PCM": 77.8}, "range_over_the_methods_kJ_per_mol": 24.8, "that_range_as_percent_of_ωB97M-V's_barrier": 41, "by_ωB97M-V_it_runs": "from intermediate 2 to saddle 3", "its_parts_by_ωB97M-V_kJ_per_mol": {"energy_in_a_vacuum": 83.9, "the_continuum": -24.9, "zero_point_energy": 1.1, "thermal_enthalpy": -1.8, "minus_T_times_entropy": 2.4}, "the_same_rise_by_the_structures'_B3LYP-D4_kJ_per_mol": 52.1}, "rates": [{"celsius": 25, "barrier_by_ωB97M-V_kJ_per_mol": 60.5, "log10_of_the_rate_per_second_with_1_mol_per_L_of_etchant": {"ωB97M-V": 2.2, "PBE0-D3(BJ)": 3.5, "r²SCAN-D4": 2.6, "LC-ωPBE-D3(BJ)": 1.8, "ωB97M-V in C-PCM": -0.8}}, {"celsius": 80, "barrier_by_ωB97M-V_kJ_per_mol": 61.2, "log10_of_the_rate_per_second_with_1_mol_per_L_of_etchant": {"ωB97M-V": 3.8, "PBE0-D3(BJ)": 4.9, "r²SCAN-D4": 4.2, "LC-ωPBE-D3(BJ)": 3.5, "ωB97M-V in C-PCM": 1.3}}], "ways_into_side_wells": [{"from": "intermediate 2", "to": "an intermediate with the bond whole, and a new group other than water on the metal", "point": "saddle 4", "what": "Between the two ends of its descents, H14 moves from O4 to O5.", "unstable_mode_per_cm": "1362i", "that_mode_mostly_changes": ["O5–H14", "O4–H14"], "free_energy_at_25_C_kJ_per_mol": {"ωB97M-V": -52.9, "PBE0-D3(BJ)": -32.7, "r²SCAN-D4": -58.1, "LC-ωPBE-D3(BJ)": -50.4, "ωB97M-V in C-PCM": -92.7}, "energy_without_thermal_terms_by_ωB97M-V_kJ_per_mol": -117.6, "centre": "Ta6", "centre's_charge": 2.06, "centre's_neighbours": [{"atoms": "Ta6–O5", "group": "OH(Ta), which leaves", "length_ang": 2.048, "bond_order": 0.59, "charge": -0.86, "hydrogen_bonds_accepted": 0}, {"atoms": "Ta6–O7", "group": "OH", "length_ang": 1.972, "bond_order": 0.81, "charge": -0.85, "hydrogen_bonds_accepted": 0, "angle_from_the_leaving_atom": 173}, {"atoms": "Ta6–O8", "group": "OH", "length_ang": 1.955, "bond_order": 0.85, "charge": -0.85, "hydrogen_bonds_accepted": 0, "angle_from_the_leaving_atom": 94}, {"atoms": "Ta6–O9", "group": "OH", "length_ang": 1.935, "bond_order": 0.91, "charge": -0.84, "hydrogen_bonds_accepted": 0, "angle_from_the_leaving_atom": 86}, {"atoms": "Ta6–F10", "group": "F", "length_ang": 1.976, "bond_order": 0.61, "charge": -0.59, "hydrogen_bonds_accepted": 0, "angle_from_the_leaving_atom": 89}, {"atoms": "Ta6–F11", "group": "F", "length_ang": 1.988, "bond_order": 0.58, "charge": -0.61, "hydrogen_bonds_accepted": 0, "angle_from_the_leaving_atom": 84}], "other_changing_bonds": [{"atoms": "O4–H14", "length_ang": 1.234, "bond_order": 0.39}, {"atoms": "O5–H14", "length_ang": 1.204, "bond_order": 0.4}]}], "net_reaction": {"about": "That bond's reaction with the neutral reagent, between separate molecules in the continuum with no explicit water, each at 1 mol/L but for water, which is pure. Against eight measured equilibria, ωB97M-V's net reactions are 28 kJ/mol (109%) too favourable for the four in which HF replaces a borate's OH, and 6 (47%) off on average for the rest. Against the NBS tables (Wagman et al., J. Phys. Chem. Ref. Data 11, Suppl. 2, 1982), ωB97M-V in SMD hydrates a lone HF 14 kJ/mol (43%) too weakly, and a water 4 kJ/mol (16%) too strongly, which by itself makes the side with HF too high.", "smiles": "F + [O]=[Ta]([OH])([OH])[O][Ta](=[O])([OH])[OH] >> [O]=[Ta]([OH])([OH])[F] + [O]=[Ta]([OH])([OH])[OH]", "free_energy_at_25_C_kJ_per_mol": {"ωB97M-V": -27.2, "PBE0-D3(BJ)": -24.6, "r²SCAN-D4": -29.8, "LC-ωPBE-D3(BJ)": -27.6, "CCSD(T)": -17.4, "ωB97M-V in C-PCM": -20.1}, "energy_without_thermal_terms_by_ωB97M-V_kJ_per_mol": -15.5}, "other_saddles_or_held_points": {"about": "These are the structures' own B3LYP-D4 energies, with no thermal terms, above the reactants' complex. None is on the paths above.", "list": [{"between": ["the products' complex", "an intermediate with the bond whole, and a new group other than water on the metal"], "is_a_saddle": true, "energy_kJ_per_mol": -31.6, "changing_bonds_ang": ["O–Ta 3.14"]}, {"between": ["an intermediate with the bond whole, and a new group other than water on the metal", "an intermediate with the bond whole, and a new group other than water on the metal"], "is_a_saddle": true, "energy_kJ_per_mol": -11.5, "changing_bonds_ang": ["O–H 1.35", "Ta–F 3.25", "F–H 1.04"]}, {"between": ["intermediate 1", "an intermediate with the bond whole, and a new group other than water on the metal"], "is_a_saddle": true, "energy_kJ_per_mol": -9.0, "changing_bonds_ang": ["O–H 1.20", "F–H 1.78", "F–H 1.15"]}, {"between": ["intermediate 1", "an intermediate with the bond whole, and a new group other than water on the metal"], "is_a_saddle": true, "energy_kJ_per_mol": 6.6, "changing_bonds_ang": ["O–H 1.20", "Ta–F 2.62", "F–H 1.17"]}]}, "starts_in_the_search": 10076, "series": ["MO(OH)₂–OMO(OH)₂, in which what changes is the element M", "TaO(OH)₂–OTaO(OH)₂ with each etchant"], "structures_ang": {"the separate cluster": ["O -0.142 1.440 -2.378", "Ta -0.532 1.682 -0.681", "O -2.404 2.093 -0.513", "O 0.510 3.146 0.005", "O -0.118 0.062 0.274", "Ta 0.558 -1.716 0.570", "O 1.246 -2.305 -0.937", "O -0.866 -2.887 1.118", "O 1.922 -1.690 1.924", "H -3.028 2.115 -1.255", "H 1.171 3.635 -0.509", "H -1.169 -3.655 0.610", "H 2.852 -1.922 1.772"], "the reactants' complex": ["O -0.315 2.616 -1.921", "Ta -1.093 1.488 -0.816", "O -2.335 2.585 0.197", "O -2.540 0.506 -1.710", "O 0.106 1.167 0.737", "Ta 1.574 0.147 1.388", "O 2.367 -0.451 -0.085", "O 0.913 -1.359 2.365", "O 2.771 1.196 2.480", "F -0.900 -2.573 -0.998", "F -0.111 -3.353 1.001", "O 0.039 -0.270 -1.646", "H -2.430 3.541 0.079", "H -2.394 -0.047 -2.491", "H 0.551 -2.162 1.900", "H 3.684 1.432 2.249", "H -0.499 -2.970 0.019", "H 0.970 -0.327 -1.324", "H -0.358 -1.165 -1.423"], "saddle 1": ["O -0.430 2.527 -1.866", "Ta -1.293 1.589 -0.647", "O -1.819 2.896 0.716", "O -3.123 1.418 -1.327", "O 0.090 0.790 0.500", "Ta 1.552 -0.002 1.415", "O 1.938 1.039 2.790", "O 3.103 -0.114 0.270", "O 1.107 -1.702 2.207", "F 0.847 -1.890 -1.177", "F 0.601 -3.593 0.347", "O -1.185 -0.454 -1.439", "H -1.162 3.484 1.119", "H -3.728 0.724 -1.025", "H 3.941 0.334 0.461", "H 0.899 -2.470 1.624", "H 0.712 -2.823 -0.389", "H -0.361 -1.042 -1.355", "H -1.689 -0.711 -2.226"], "intermediate 1": ["O -1.804 -1.186 -2.252", "Ta -0.667 -1.274 -0.902", "O 1.165 -1.281 -1.676", "O -0.611 -3.201 -0.537", "O -0.298 0.599 -0.385", "Ta 0.969 1.921 0.121", "O 2.412 0.879 -0.633", "O 0.604 1.764 1.988", "O 0.083 3.329 -0.896", "F 2.342 3.278 0.543", "F -1.296 0.231 2.709", "O -1.831 -1.175 0.880", "H 1.573 -2.102 -1.987", "H -1.586 -0.514 1.738", "H 2.126 0.032 -1.065", "H -0.141 1.164 2.308", "H -0.719 3.120 -1.398", "H -2.183 -2.011 1.222", "H -0.139 -3.573 0.223"], "saddle 2": ["O -2.427 1.757 0.519", "Ta -1.556 0.020 0.889", "O -2.782 -0.313 2.383", "O -0.070 -0.862 2.025", "O 0.075 0.725 -0.066", "Ta 1.301 0.280 -1.417", "O 0.271 -1.303 -1.908", "O 2.843 0.742 -0.307", "O 0.949 1.706 -2.647", "F 2.630 -0.545 -2.639", "F 1.726 -1.835 0.769", "O -2.086 -1.172 -0.320", "H -2.689 0.089 3.259", "H -0.372 -1.427 2.752", "H -0.598 -1.399 -1.454", "H 0.222 2.333 -2.501", "H 3.714 0.343 -0.454", "H 0.961 -1.435 1.337", "H -2.112 2.297 -0.220"], "intermediate 2": ["O -1.038 -0.115 2.947", "Ta -1.406 0.330 1.047", "O -3.314 0.550 1.481", "O -1.951 -0.609 -0.678", "O 0.351 -0.553 0.602", "Ta 1.781 -0.329 -0.614", "O 3.292 -0.127 0.580", "O 0.179 -0.842 -2.092", "O 1.394 1.565 -0.813", "F 2.161 -2.268 -0.684", "F 2.776 -0.182 -2.317", "O -0.939 2.016 0.694", "H -3.913 -0.195 1.636", "H -2.826 -0.404 -1.038", "H 3.537 0.724 0.975", "H 0.627 1.929 -0.311", "H 0.168 -0.376 -2.943", "H -0.744 -0.755 -1.670", "H -0.135 -0.358 3.198"], "saddle 3": ["O 0.872 -0.891 -3.223", "Ta 0.022 0.120 -1.796", "O -1.197 1.040 -3.042", "O -1.044 1.540 -0.375", "O -0.658 -1.148 -0.758", "Ta 0.457 -0.937 2.184", "O -0.511 0.831 2.084", "O 0.740 -1.162 3.906", "O -1.220 -1.879 1.853", "F 1.480 -2.409 1.362", "F 2.025 0.130 1.531", "O 1.636 0.903 -1.060", "H -2.006 1.466 -2.722", "H -0.857 1.319 0.593", "H -0.096 1.587 2.526", "H -0.855 2.485 -0.491", "H 1.875 0.703 -0.129", "H -1.430 -1.851 0.896", "H 0.769 -1.847 -3.339"], "the products' complex": ["O 1.670 -1.000 3.900", "Ta 0.211 -0.211 2.912", "O -1.052 0.578 4.142", "O 0.891 1.133 1.773", "O -0.589 -1.436 1.912", "Ta -0.140 0.052 -2.187", "O -0.722 -1.032 -0.742", "O -1.822 1.060 -2.251", "O -0.767 -1.092 -3.680", "F 1.582 -0.913 -2.449", "F 0.621 1.410 -3.426", "O 0.813 1.202 -0.792", "H -1.982 0.311 4.198", "H 0.856 1.153 0.751", "H -0.679 -1.183 0.235", "H -0.166 -1.724 -4.100", "H -2.009 1.724 -2.931", "H 1.383 1.912 -1.122", "H 1.900 -1.942 3.857"], "saddle 4": ["O 2.175 -0.246 -1.064", "Ta 0.682 0.821 -1.764", "O 0.923 0.528 -3.671", "O -1.463 0.871 -2.137", "O -0.473 0.240 -0.178", "Ta -0.568 -0.640 1.669", "O -0.738 -1.679 3.336", "O -0.141 1.001 2.641", "O 1.288 -1.107 1.390", "F -1.292 -2.266 0.810", "F -2.456 -0.017 1.638", "O 1.136 2.506 -1.545", "H 0.595 -0.270 -4.115", "H -1.341 0.432 -0.990", "H -0.525 -1.270 4.187", "H 3.064 0.139 -1.017", "H -1.809 0.235 -2.783", "H -0.801 1.584 3.045", "H 1.744 -0.863 0.550"]}, "run_times": ["search by a learned potential (OrbMol-v2) plus a model of solvation, 5 runs (6 to 19 atoms): 59 to 1,305 s each on 16 vCPUs (AMD EPYC, Intel Xeon).", "convergence of saddles, with the descents to their ends, by B3LYP-D4 in C-PCM water, in PySCF, 9 runs (19 atoms): 687 to 2,534 s each on 8 vCPUs (AMD EPYC, Intel Xeon).", "relaxation of the lowest candidates by B3LYP-D4 in C-PCM water, in PySCF, 7 runs (13 to 19 atoms): 342 to 737 s each on 8 vCPUs (AMD EPYC, Intel Xeon).", "vibrations by B3LYP-D4 in C-PCM water, in PySCF, 11 runs (13 to 19 atoms): 232 to 918 s each on 16 vCPUs (AMD EPYC, Intel Xeon).", "def2-TZVPD single points in PySCF, in four functionals in SMD water, and in ωB97M-V also in C-PCM and a vacuum, 21 runs (2 to 19 atoms): 11 to 1,330 s each on 4 vCPUs (AMD EPYC, Intel Xeon).", "search by a learned potential (OrbMol-v2) plus a model of solvation, 4 runs (2 to 8 atoms): 11 to 308 s each on 4 vCPUs (AMD EPYC).", "relaxation of the lowest candidates by B3LYP-D4 in C-PCM water, in PySCF, 6 runs (2 to 8 atoms): 12 to 116 s each on 4 vCPUs (AMD EPYC).", "vibrations by B3LYP-D4 in C-PCM water, in PySCF, 6 runs (2 to 8 atoms): 7 to 147 s each on 4 vCPUs (AMD EPYC, Intel Xeon)."]}